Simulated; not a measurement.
{"formula": "Rb2Mo3O9(SeO3)", "space_group": "P6_3", "property": "relaxed structure and formation energy", "method": {"name": "r²SCAN", "program": "dft", "known_error": "On oxides and halides in our tests, it missed measured formation enthalpies by 0.07 eV per atom and volumes by 1% on average. Its competing phases and elements may have used any of our builds. Put on one zero, their energies agreed within 0.13 meV per atom in nine of ten, but about one magnetic run in fifty ended in another state."}, "notes": ["A learned potential took the relaxation's first steps, and DFT finished it. No distortion of lower symmetry was looked for, except any that an order of spins or orbitals brings, so the crystal may be unstable against one.", "The hull is built from a list of measured and predicted phases of these elements, in the same method. Most of those were relaxed by a learned potential and then loosely by DFT, which in a few left the potential's cell as it was.", "In our tests the cohesive energies of 22 transition metals missed by 0.4 eV per atom on average, and a compound carries its elements' errors in proportion.", "A label such as Rb1 counts that element's sites, in the structure's order.", "The formation energy is relative to bcc Rb, bcc Mo, trigonal Se and O₂ molecules.", "Our list of phases has no other structure of this formula, so none was compared.", "The gap in r²SCAN is typically 20 to 30% too narrow, by our tests."], "structure": {"cell": {"a": 7.301, "c": 12.08}, "sites": [["Rb", "2b", "1/3", "2/3", 0], ["Rb", "2b", "1/3", "2/3", 0.3837], ["Mo", "6c", 0.1341, 0.3396, 0.6662], ["Se", "2a", 0, 0, 0.4359], ["O", "6c", 0.0868, 0.5472, 0.6193], ["O", "6c", 0.1178, 0.8723, 0.4958], ["O", "6c", 0.1223, 0.252, 0.1789], ["O", "6c", 0.2015, 0.405, 0.802]], "relaxed_in": "r²SCAN", "before_relaxation": {"source": "a calculated one from the Materials Project", "space_group": "P6_3", "cell": {"a": 7.297, "c": 12.031}, "sites": [["Rb", "2b", "1/3", "2/3", 0], ["Rb", "2b", "1/3", "2/3", 0.3837], ["Mo", "6c", 0.1344, 0.3394, 0.6661], ["Se", "2a", 0, 0, 0.4341], ["O", "6c", 0.0867, 0.5471, 0.6193], ["O", "6c", 0.1185, 0.8724, 0.4949], ["O", "6c", 0.1222, 0.2519, 0.1789], ["O", "6c", 0.2007, 0.4047, 0.8023]]}}, "values": {"formation_energy_eV_per_atom": -1.985, "energy_above_hull_meV_per_atom": 0, "cohesive_energy_eV_per_atom": 5.04, "band_gap_eV": 2.89, "gap_is_direct": false, "least_direct_gap_eV": 2.91, "density_g_per_cm3": 4.35, "volume_Å3_per_atom": 15.49, "magnetic_order": "none", "dimensions_of_bonding": 3, "is_polar": true, "nearest_neighbours_Å": {"Mo–O": 1.71, "Se–O": 1.71, "Rb–O": 2.91}, "neighbours": {"Rb1": "9 O (3 at 2.91, 3 at 3.02 and 3 at 3.40 Å) [6 more O at 3.66 to 3.73 Å]", "Rb2": "9 O (3 at 2.99, 3 at 3.24 and 3 at 3.61 Å) [6 more O at 3.80 to 3.82 Å]", "Mo": "6 O (3 at 1.71 to 1.81 and 3 at 2.11 to 2.16 Å) [MoO₆ octahedron, uneven bonds, angles 78 to 102°]", "Se": "3 O at 1.71 Å [SeO₃ trigonal pyramid]", "O1": "2 Mo at 1.81 and 2.11 Å (134° apart) and 2 Rb at 3.02 and 3.24 Å", "O2": "1 Se at 1.71 Å, 1 Mo at 2.16 Å (Se–O–Mo 130°) and 1 Rb at 2.99 Å", "O3": "2 Mo at 1.79 and 2.11 Å (148° apart) and 2 Rb at 3.40 and 3.61 Å", "O4": "1 Mo at 1.71 Å and 1 Rb at 2.91 Å"}, "shortest_distances_of_other_pairs_Å": {"Mo–Mo": 3.61, "Rb–Mo": 3.94}, "lowest_mixture_of_other_formulas": [{"formula": "Rb2Mo2O5(SeO3)2", "space_group": "C2/c", "share_of_atoms": 0.472, "formation_energy_eV_per_atom": -1.714, "structure_is_by_analogy": true}, {"formula": "Rb2Mo3O10", "space_group": "C2/c", "share_of_atoms": 0.417, "formation_energy_eV_per_atom": -2.211, "structure_is_from": "the Materials Project"}, {"formula": "MoO3", "space_group": "P2_1/c", "share_of_atoms": 0.111, "formation_energy_eV_per_atom": -2.069, "structure_is_from": "the Materials Project"}], "energy_above_that_mixture_meV_per_atom": -25}, "notes_on_the_results": {"notes": ["Through its 6 O, Mo shares corners with 4 Mo (Mo–O–Mo 134 to 148°) and 1 Se. Through its 3 O, Se shares corners with 3 Mo. That count leaves out Rb.", "The MoO₃ in the mixture lies 28 meV per atom below a measured form, which is in space group Pnma (COD 9014987).", "The relaxed crystal is itself among the listed phases, one from the Materials Project, and the Materials Project or the COD lists a sample in its space group.", "No moments survive from a start with parallel spins.", "The band gap is indirect, from Γ to K. The least direct gap lies at K."]}, "run_times": {"relaxation_and_ground_state": ["The learned potential PET-MAD, first guess at the structure, which DFT may not use (36 atoms): 12 s on 4 vCPUs (Intel Xeon).", "r²SCAN single point, 2 runs (36 atoms): 12 s (75 k-points) and 16 s (32 k-points, spin-polarised) on 16 vCPUs (AMD EPYC).", "r²SCAN relaxation (36 atoms, 32 k-points, 6 steps): 20 s on 16 vCPUs (AMD EPYC).", "r²SCAN single point with band energies, 2 runs (36 atoms, 32 k-points): 17 s (bands at 16 k-points) and 20 s (bands at 25 k-points) on 16 vCPUs (AMD EPYC).", "Together these used 23 vCPU-minutes."]}}